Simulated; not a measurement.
{"formula": "Ba2AgBiO6", "space_group": "Fm-3m", "property": "Bader charges", "method": {"name": "r²SCAN, with Bader's analysis of the density", "program": "our DFT code", "known_error": "In our tests on over 100 crystals, our DFT code's and VASP's mean charges of an element differed by 0.01 e in the median, and by about 0.3 e at most, in perchlorates, where our DFT code's match a calculation with all the electrons."}, "notes": ["A Bader charge is not an oxidation state: in a salt it's usually smaller, and in an alloy it also counts how the atoms share the space.", "Our own script averages the atoms' charges, and gives any maximum of the density on a bond between two like atoms of a non-metal or metalloid to those atoms.", "Electrons between the atoms, as in an electride, count as an atom's unless the density has a maximum there.", "The values leave out spin–orbit coupling."], "caution": "The crystal's structure or ground state is in some doubt; see the notes after the results.", "values": {"mean_charges_e": {"Ag": 1.3, "Ba": 1.61, "Bi": 2.46, "O": -1.16}, "mean_basin_volumes_Å3": {"Ag": 11.9, "Ba": 22.8, "Bi": 12.3, "O": 13.3}}, "structure": {"cell": {"a": 8.435}, "sites": [["Ag", "4a", 0, 0, 0], ["Ba", "8c", 0.25, 0.25, 0.25], ["Bi", "4b", 0.5, 0.5, 0.5], ["O", "24e", 0.2506, 0, 0]], "relaxed_in": "r²SCAN", "starting_structure": "a calculated one from the Open Quantum Materials Database"}, "ground_state": {"method": "r²SCAN", "program": "our DFT code", "energy_above_hull_meV_per_atom": 45, "magnetic_order": "none"}, "notes_on_the_results": {"notes": ["The remaining notes are on the crystal's structure and ground state.", "By the formula's charges, there are holes on its Ag or its anions, which r²SCAN may spread too far. So the real crystal may have moments or a gap, as most other salts with such holes do in our calculations."]}, "run_times": {"this_property": ["Our DFT code, r²SCAN single point with Bader charges (10 atoms, 9×9×9 k-mesh): 14 s on 4 vCPUs (Intel Xeon)."]}}